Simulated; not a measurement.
{"material": "amorphous Ge₂₀Sb₁₂Se₆₈", "nominal_atomic_percent": {"Ge": 20.0, "Sb": 12.0, "Se": 68.0}, "how_its_cells_were_made": "A learned potential (a NEP) cooled 6 melts of about 100 atoms (starting temperature 1200 K) at 0.7 K/ps, under 0.3 GPa, and another, PET-MAD, annealed them. VASP, in r²SCAN+rVV10 without spin, then relaxed each glass's atoms and volume at 0 K. The melts were cooled under a load, which was chosen to bring six trial glasses near their measured densities. So fast a quench leaves more disorder than a real glass has, and the composition may really crystallise or unmix.", "cell": "Number 6 of 6. One cell's values scatter about the glass's.", "atoms_in_the_cell": {"Ge": 20, "Sb": 12, "Se": 68}, "structure": {"method": "A learned potential's quench, last relaxed in r²SCAN+rVV10 by our DFT code.", "cubic_cell_side_angstrom": 14.592, "positions_angstrom": {"Ge": [[3.72, 13.4, 1.13], [12.18, 11.66, 0.54], [3.66, 2.51, 6.47], [4.9, 10.7, 12.23], [8.03, 7.19, 8.08], [7.87, 12.53, 11.37], [9.12, 11.73, 2.55], [2.62, 1.06, 9.62], [14.31, 6.1, 3.73], [7.29, 14.57, 2.73], [10.14, 4.13, 9.02], [12.67, 10.23, 11.95], [4.66, 5.41, 13.17], [1.72, 9.07, 8.07], [5.42, 5.0, 6.95], [9.9, 10.33, 9.04], [12.47, 4.83, 6.43], [5.63, 11.56, 4.22], [3.97, 10.52, 6.63], [13.03, 3.07, 13.8]], "Sb": [[7.09, 3.23, 12.2], [1.28, 4.33, 0.62], [0.15, 12.59, 2.66], [13.59, 12.49, 6.23], [11.31, 4.44, 2.19], [3.32, 1.34, 13.03], [8.62, 2.94, 3.92], [10.35, 1.47, 11.26], [14.46, 13.36, 11.83], [12.98, 8.09, 8.03], [2.49, 7.83, 12.45], [12.24, 0.76, 8.61]], "Se": [[3.24, 0.37, 7.45], [2.31, 11.41, 8.08], [6.94, 5.79, 12.47], [6.02, 2.79, 6.25], [3.84, 8.27, 7.38], [14.1, 10.21, 0.5], [3.84, 7.0, 0.07], [5.96, 11.82, 6.54], [13.4, 13.21, 9.49], [9.39, 2.57, 13.6], [0.77, 7.88, 9.82], [12.44, 1.0, 12.98], [5.01, 13.74, 3.27], [5.1, 14.27, 14.01], [7.25, 10.28, 3.09], [6.29, 5.86, 8.97], [5.89, 6.59, 5.22], [3.22, 4.49, 7.69], [13.99, 2.61, 1.34], [3.06, 5.46, 11.44], [8.3, 2.79, 9.64], [6.87, 2.18, 2.14], [2.78, 11.1, 13.35], [10.67, 3.31, 6.82], [5.65, 12.21, 10.55], [0.14, 4.39, 12.82], [10.91, 4.4, 13.96], [14.56, 6.42, 1.4], [3.58, 10.39, 4.25], [2.45, 13.77, 11.06], [0.14, 8.96, 6.27], [10.29, 12.71, 4.35], [11.13, 10.3, 7.1], [12.57, 11.27, 4.2], [11.43, 7.02, 5.88], [7.71, 9.34, 8.99], [8.18, 6.69, 5.74], [10.46, 10.2, 1.35], [10.1, 6.48, 9.04], [2.35, 2.56, 4.47], [11.81, 3.66, 10.58], [10.74, 2.0, 2.71], [0.82, 2.61, 9.64], [0.23, 10.83, 11.15], [12.71, 13.74, 1.48], [13.92, 5.52, 8.09], [10.99, 9.05, 10.81], [12.44, 7.59, 3.83], [4.44, 2.07, 10.79], [0.69, 13.91, 4.75], [4.93, 3.29, 14.23], [12.96, 8.66, 13.72], [8.37, 13.4, 1.02], [7.91, 0.11, 12.3], [13.44, 3.97, 4.43], [6.42, 10.67, 14.05], [14.36, 1.92, 7.66], [1.71, 14.51, 1.26], [3.54, 11.02, 0.99], [8.36, 10.64, 12.71], [11.87, 14.49, 6.23], [8.21, 14.2, 4.85], [11.67, 12.21, 12.85], [8.92, 5.26, 2.76], [2.88, 4.74, 3.73], [4.5, 8.7, 11.06], [1.71, 6.42, 4.96], [9.43, 12.61, 9.58]]}}, "density": {"method": "The volume that VASP's r²SCAN+rVV10 gave after the learned potential's quench.", "known_error": "It was about 4% under the measured density in 32 chalcogenide glasses and films.", "g_per_cm3": 4.43}, "thermal_conductivity": {"method": "Calculated by the harmonic theory of Allen and Feldman, in r²SCAN+rVV10 without spin, by our plane-wave PAW DFT code. That relaxed the cell's atoms again at its volume, to 0.003 eV/Å, and found its force constants by perturbation theory, at 300 eV and Γ. They were interpolated to 4×4×4 wavevectors, with the long-ranged forces of the Born charges. A mode's diffusivity sums its couplings to the others by the heat flux, and we gave that sum's delta function a Gaussian's standard deviation of 0.38 meV, which is four spacings of the lower half of the modes. The modes have Bose–Einstein statistics, and the structure is frozen at every temperature. Anharmonicity, the long free paths of sound waves, any electrons' heat and a film's interfaces are left out.", "known_error": "It usually reads low, and it failed its check on changes. For about 35 chalcogenide glasses and films at room temperature, it gave a median of about 0.75 of the measured value, and 0.6 to 1.15 for eight in ten. Most bulk selenides read about 0.7, as did Ge₂Sb₂Te₅, the best-measured film, while one laboratory's films and two Te-rich glasses mostly read high. It followed the changes among bulk Ge–Ga–Se glasses, but among like tellurides it did worse than assuming none. Other temperatures are unchecked, and many such glasses soften or crystallise below 600 K.", "at_300_k_w_per_m_k": 0.142, "along_x_y_and_z_at_300_k_w_per_m_k": [0.175, 0.119, 0.131], "by_temperature_w_per_m_k": {"100 K": 0.128, "150 K": 0.136, "200 K": 0.139, "250 K": 0.141, "300 K": 0.142, "400 K": 0.143, "500 K": 0.143, "600 K": 0.144}}, "dielectric_response": {"method": "Perturbation theory in r²SCAN+rVV10 by our DFT code, on one shifted k-point, with the ions' part from the harmonic modes at Γ. One soft mode can dominate that part in a cell.", "known_error": "These weren't checked against measurements, and defect levels in a quenched cell's gap can inflate them. In 99 chalcogenide cells the electronic constant was a median 6% above that of a method in VASP, and the static one 9%.", "electronic_dielectric_constant": 7.32, "static_dielectric_constant": 18.3, "mean_born_charges_e": {"Ge": 2.44, "Sb": 3.09, "Se": -1.26}}, "run_times": ["r²SCAN+rVV10 relaxation, perturbation theory with a field and Allen–Feldman sums in our DFT code (100 atoms): 1,110 s on 16 vCPUs (AMD EPYC)."]}